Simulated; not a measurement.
{"title": "Ligand's decomposition on a metal, on bare Rh(111): first NMe₂ is adsorbed alone; and in this step it breaks at its N–C bond", "sort": "ligand's decomposition on a metal", "process": "Steps of this sort occur in chemical vapour and atomic layer deposition. These molecules and this surface are one of many combinations that were calculated for comparison, and need not be a working process.", "equation": "NMe₂* → NMe* + CH₃*", "notation": "A star marks what is bound to the surface.", "surface": "bare Rh(111), carrying the product of HNMe₂ → NMe₂* + H", "molecules": ["HNMe₂, dimethylamine"], "series": [{"series": "on several surfaces: first NMe₂ is adsorbed alone; and in this step it breaks at its N–C bond", "what_changes": "the surface", "here": "bare Rh(111)"}], "method": {"slab": "The slab was cut from the bulk crystal, with 4 atomic layers. The lowest 2 are held at the bulk's places. The cell has r²SCAN+rVV10's own lattice constants. For this record DFT relaxed all but the 32 held atoms of the slab's 73 (Rh₆₄C₂H₆N), in a periodic cell of 10.71 by 10.71 Å at 120° (0.99 nm²) that is 22.5 Å high.", "dft": "Plane-wave PAW DFT in our DFT code, with a cutoff of 510 eV (around which the plane waves fade out), a 3×3 mesh of k-points centred on Γ, Gaussian smearing of 0.2 eV and a dipole correction. Structures were converged on r²SCAN+rVV10's own forces, to 0.03 eV/Å unless a doubt says otherwise, by our optimiser, in which a learned potential only chooses the next point. Each energy is then a single point with a search for lower electronic states, magnetic ones included. That search keeps the metal's magnetic order.", "search": "Paths were searched with the potential PET-MAD (PET-MAD-S 1.6, learned from r²SCAN without spin), with D3(BJ) added. From 6 choices of reacting atoms it relaxed 209 poses with the bonds half made, tried to climb from 21 of them to saddles, and drove the bonds from 20 other starts, and found 36 paths, repeats included. The choices were of these sorts: with the ligand's C brought to a Rh atom bonded to nine Rh; with the ligand's C brought to a Rh atom bonded to one N and nine Rh. A second learned potential made 141 further searches for saddles. 5 of the lowest paths were then tried in DFT. The record gives one that runs downhill from the gas if there is one, and otherwise the lowest, preferring those without side reactions. Each saddle has a negative curvature in DFT, and was followed down on both sides. A lower path, or another reaction altogether, may exist.", "zero_point_terms": "They are harmonic, from the vibrations of 12 atoms at and around the reacting bonds, with all the others held. Each is for r²SCAN+rVV10's own states, and needn't suit a method whose value is between others."}, "known_errors": ["This sort of step hasn't been checked against measurements. Where 17 of our saddles' energies from the gas were set against experiments, mostly for small molecules on silicon and metals, r²SCAN+rVV10 was off by 0.38 eV on average (70% of their mean size), and too low in 16. On the same structures the error was 0.30 eV (55%) in rev-vdW-DF2, 0.28 eV (51%) in RPBE.", "In 97 random steps of this kind, searched with one potential, a second search with twice the tries found a path more than 0.1 eV lower, or one with no barrier, in 16, where barriers averaged 0.9 eV. Three slower ones hadn't ended, and neither search can find a mechanism that wasn't among its routes.", "On our structures, mostly of non-metals, VASP's single points repeated 133 of r²SCAN+rVV10's barriers to 0.008 eV on average (1% of their mean size), and 159 reaction energies to 0.012 eV (1%). A finer k-mesh moved such values by under 0.01 eV on average (under 1%), and by 0.17 eV at most.", "Energies are electronic ones, extrapolated to no smearing, with no zero-point, thermal or entropy terms and no spin–orbit coupling. They hold for this slab and coverage, and the slab's size wasn't varied for this case."], "doubts": ["Some of these results are doubtful; see the notes after them."], "reacting_bonds": {"site_and_mechanism": "with the ligand's C brought to a Rh atom bonded to nine Rh", "bonds_to_break": ["N66–C67"], "pairs_that_the_search_drew_together": ["C67–Rh60"], "bonds_free_to_break_or_stay": ["N66–Rh55", "N66–Rh56"]}, "outcome": "One saddle was found on the path.", "values": [{"quantity": "barrier", "definition": "The energy of the saddle less that of the surface before the step.", "eV": {"r²SCAN+rVV10": 1.6, "rev-vdW-DF2": 1.53, "RPBE": 1.57}, "agreement": "The slab's 2 methods with dispersion span 0.07 eV, or 4% of r²SCAN+rVV10's value.", "zero_point_term_to_add_eV": {"r²SCAN+rVV10": -0.08}}, {"quantity": "reverse barrier", "definition": "The energy of the saddle less that of the path's end.", "eV": {"r²SCAN+rVV10": 1.76, "rev-vdW-DF2": 1.65, "RPBE": 1.7}, "agreement": "The slab's 2 methods with dispersion span 0.11 eV, or 6% of r²SCAN+rVV10's value.", "zero_point_term_to_add_eV": {"r²SCAN+rVV10": -0.01}}, {"quantity": "reaction energy", "definition": "The energy of the path's end less that of the surface before the step. It's negative where the step releases energy. The product is the minimum in which this path ends, and may not be the lowest.", "eV": {"r²SCAN+rVV10": -0.15, "rev-vdW-DF2": -0.12, "RPBE": -0.14}, "zero_point_term_to_add_eV": {"r²SCAN+rVV10": -0.07}}, {"quantity": "reaction energy to the lowest product found", "definition": "The same equation's energy, to the lowest product of a separate search over sites and conformers, which a learned potential proposed and DFT relaxed. No path to that product was calculated. This case's series take this value. Its route or site, before it relaxed: with the ligand's C brought to a Rh atom bonded to nine Rh. In it N66 is bonded to C65, Rh51, Rh55 and Rh56; C67 is bonded to H73, H72, H71, Rh64, Rh60 and Rh59.", "eV": {"r²SCAN+rVV10": -0.41, "rev-vdW-DF2": -0.35, "RPBE": -0.24}}], "rate_constants": {"about": "log₁₀ of rates in s⁻¹ over one saddle at one site, by harmonic transition-state theory. Each takes its method's energies, and r²SCAN+rVV10's quantum vibrations of the atoms that the zero-point terms cover, with those under 50 cm⁻¹ raised to that. The spread is that of the methods with dispersion. It isn't the whole error, since tunnelling, other paths, anharmonic motion and the other atoms' entropy are left out. None is given where a barrier is too low for the theory, or from a molecule that the method binds by under 3kT. They haven't been checked against measurements, and aren't rates of growth or etching.", "tables": [{"of": "From the surface before the step over the saddle.", "rates": [{"celsius": 100, "log10_per_second": {"r²SCAN+rVV10": -7.7, "rev-vdW-DF2": -6.6, "RPBE": -7.2}, "spread_in_decades": 1.1}, {"celsius": 200, "log10_per_second": {"r²SCAN+rVV10": -3.2, "rev-vdW-DF2": -2.4, "RPBE": -2.8}, "spread_in_decades": 0.8}, {"celsius": 300, "log10_per_second": {"r²SCAN+rVV10": -0.3, "rev-vdW-DF2": 0.4, "RPBE": 0.0}, "spread_in_decades": 0.7}, {"celsius": 400, "log10_per_second": {"r²SCAN+rVV10": 1.7, "rev-vdW-DF2": 2.3, "RPBE": 2.0}, "spread_in_decades": 0.6}]}, {"of": "Backwards from the path's end over the saddle.", "rates": [{"celsius": 100, "log10_per_second": {"r²SCAN+rVV10": -11.2, "rev-vdW-DF2": -9.7, "RPBE": -10.5}, "spread_in_decades": 1.5}, {"celsius": 200, "log10_per_second": {"r²SCAN+rVV10": -6.2, "rev-vdW-DF2": -5.0, "RPBE": -5.6}, "spread_in_decades": 1.2}, {"celsius": 300, "log10_per_second": {"r²SCAN+rVV10": -2.9, "rev-vdW-DF2": -2.0, "RPBE": -2.4}, "spread_in_decades": 0.9}, {"celsius": 400, "log10_per_second": {"r²SCAN+rVV10": -0.6, "rev-vdW-DF2": 0.2, "RPBE": -0.2}, "spread_in_decades": 0.8}]}]}, "notes": ["In rev-vdW-DF2 the atoms' moments differ much from r²SCAN+rVV10's in the surface before the step, the saddle and the path's end.", "In RPBE the atoms' moments differ much from r²SCAN+rVV10's in the surface before the step, the saddle and the path's end."], "states": {"about": "All of these are r²SCAN+rVV10's, unless a key names another method. An atom's number is its place in the cell, and a bonded neighbour is any atom within about 1.3 times the sum of the covalent radii, which at a saddle can be a mere contact. Energies count from the surface before the step, with any arriving gas far away. An imaginary wavenumber is from DFT's curvature along a direction that the optimiser's model gave, so its size is a lower limit. Atoms' moments are Hirshfeld's. A d band's centre is taken from 10 eV below the Fermi level to 5 eV above. The dipole is the whole cell's, and is positive where its positive end is on top.", "in_order": [{"state": "the surface before the step", "is": "a minimum", "energy_eV": 0.0, "lengths_Å": {"N66–C67": 1.46, "C67–Rh60": 2.9, "N66–Rh55": 2.09, "N66–Rh56": 2.09}, "bonded_neighbours_Å": {"Rh55": "N66 2.09, 9 Rh at 2.62 to 2.76", "Rh56": "N66 2.09, 9 Rh at 2.62 to 2.76", "Rh60": "9 Rh at 2.60 to 2.73", "N66": "C67 1.46, C65 1.47, Rh55 2.09, Rh56 2.09", "C67": "H73 1.10, H72 1.10, H71 1.11, N66 1.46"}, "bader_charges_e": {"Rh55": 0.13, "Rh56": 0.13, "Rh60": -0.02, "N66": -0.97, "C67": 0.35}, "moments_muB": {"cell": 1.19, "Rh55": -0.13, "Rh56": -0.13, "Rh60": -0.35, "N66": 0.01, "C67": -0.01}, "work_function_eV": 4.34, "d_band_centres_from_the_fermi_level_eV": {"Rh55": -2.06, "Rh56": -2.06, "Rh60": -2.08}, "cell's_moment_by_method_muB": {"r²SCAN+rVV10": 1.2, "rev-vdW-DF2": 0.0, "RPBE": 0.0}, "dipole_e_Å": 0.49}, {"state": "the path's start", "is": "a minimum", "energy_eV": 0.0, "lengths_Å": {"N66–C67": 1.46, "C67–Rh60": 2.9, "N66–Rh55": 2.09, "N66–Rh56": 2.09}}, {"state": "the saddle", "is": "a saddle", "energy_eV": 1.6, "lengths_Å": {"N66–C67": 1.98, "C67–Rh60": 2.29, "N66–Rh55": 2.01, "N66–Rh56": 2.01}, "imaginary_wavenumber_per_cm": 593, "bonded_neighbours_Å": {"Rh55": "N66 2.01, 9 Rh at 2.66 to 2.74", "Rh56": "N66 2.01, 9 Rh at 2.66 to 2.74", "Rh60": "N66 2.26, C67 2.29, 9 Rh at 2.68 to 2.75", "N66": "C65 1.47, Rh56 2.01, Rh55 2.01, Rh60 2.26", "C67": "H73 1.08, H71 1.08, H72 1.10, Rh60 2.29"}, "bader_charges_e": {"Rh55": 0.14, "Rh56": 0.14, "Rh60": 0.14, "N66": -0.85, "C67": -0.07}, "moments_muB": {"cell": 1.29, "Rh55": -0.15, "Rh56": -0.15, "Rh60": -0.16, "N66": 0.0, "C67": 0.0}, "work_function_eV": 4.35, "dipole_e_Å": 0.48}, {"state": "the path's end", "is": "a minimum", "energy_eV": -0.15, "lengths_Å": {"N66–C67": 2.85, "C67–Rh60": 2.1, "N66–Rh55": 1.96, "N66–Rh56": 1.96}, "bonded_neighbours_Å": {"Rh55": "N66 1.96, 9 Rh at 2.65 to 2.76", "Rh56": "N66 1.96, 9 Rh at 2.65 to 2.76", "Rh60": "N66 2.00, C67 2.10, 9 Rh at 2.66 to 2.93", "N66": "C65 1.45, Rh55 1.96, Rh56 1.96, Rh60 2.00", "C67": "H71 1.09, H73 1.09, H72 1.10, Rh60 2.10"}, "bader_charges_e": {"Rh55": 0.15, "Rh56": 0.15, "Rh60": 0.28, "N66": -0.91, "C67": -0.18}, "moments_muB": {"cell": 1.34, "Rh55": -0.15, "Rh56": -0.15, "Rh60": -0.07, "N66": 0.01, "C67": 0.0}, "work_function_eV": 4.54, "dipole_e_Å": 0.38, "other_bonds_since_the_reactants": "Rh60–N66 formed"}]}, "structures": {"about": "Positions in Å of the reacting groups and the atoms that hold them, with the vacuum along +z. The slab is periodic in its plane, so two bonded atoms may be printed a cell apart. The minima and saddles are r²SCAN+rVV10's.", "the path's start": "Rh55 5.33 1.57 12.62; Rh56 4.02 3.83 12.62; Rh60 6.74 3.89 12.47; C65 3.68 2.12 15.12; N66 4.70 2.71 14.25; C67 5.72 3.30 15.11; H71 5.28 4.08 15.75; H72 6.54 3.78 14.54; H73 6.18 2.53 15.74", "the saddle": "Rh55 5.38 1.54 12.57; Rh56 4.02 3.89 12.57; Rh60 6.73 3.88 12.61; C65 4.47 2.58 15.20; N66 5.15 2.97 13.96; C67 6.67 3.85 14.89; H71 6.02 4.53 15.43; H72 7.57 4.38 14.55; H73 6.94 2.95 15.43", "the path's end": "Rh55 5.37 1.53 12.58; Rh56 4.01 3.88 12.58; Rh60 6.76 3.91 12.82; C65 5.03 2.90 15.25; N66 5.27 3.04 13.83; C67 7.62 4.40 14.68; H71 6.88 5.01 15.20; H72 8.57 4.95 14.67; H73 7.78 3.46 15.20"}, "notes_on_the_results": {"doubts": ["In r²SCAN+rVV10 this slab is slightly lower with weak magnetic moments, which are probably an artefact of the functional."]}, "run_times": ["search for the lowest product with the learned potential PET-MAD and D3(BJ), 2 runs (73 to 74 atoms): 231 to 371 s each on 16 vCPUs (AMD EPYC).", "first guesses at the step's saddles with the learned potential PET-MAD and D3(BJ), 2 runs (73 to 74 atoms): 247 to 318 s each on 16 vCPUs (AMD EPYC).", "relaxations with a learned potential, and not DFT, 2 runs (73 atoms): 19 to 25 s each on one shared H100.", "checks of the proposed structures with the learned potential PET-MAD and D3(BJ), 3 runs (73 to 74 atoms): 22 to 83 s each on 8 vCPUs (AMD EPYC).", "r²SCAN+rVV10 relaxation in our DFT code, with the learned potential PET-MAD choosing the steps, 9 runs (64 to 73 atoms): 109 to 1,003 s each on 16 vCPUs (AMD EPYC, Intel Xeon).", "r²SCAN+rVV10 single point in our DFT code, with a search for lower electronic states, 12 runs (64 to 73 atoms): 333 to 1,765 s each on 16 vCPUs (AMD EPYC, Intel Xeon).", "r²SCAN+rVV10 relaxation of a molecule in our DFT code, with the learned potential PET-MAD choosing the steps (10 atoms): 24 s on 8 vCPUs (AMD EPYC).", "r²SCAN+rVV10 single point of a molecule in our DFT code, with a search for lower electronic states (10 atoms): 20 s on 8 vCPUs (AMD EPYC).", "search for the step's paths with the learned potential PET-MAD and D3(BJ) (73 atoms): 1,175 s on 16 vCPUs (AMD EPYC).", "searches for saddles and their ends with a learned potential, and not DFT, 3 runs (73 atoms): 10 to 119 s each on one shared H100.", "turning groups about their bonds, with no energies: 3 s on 4 vCPUs (AMD EPYC).", "r²SCAN+rVV10 search for saddles and their ends in our DFT code, with the learned potential PET-MAD choosing the steps (73 atoms): 12,416 s on 16 vCPUs (Intel Xeon).", "rev-vdW-DF2 single point in our DFT code, with a search for lower electronic states, 2 runs (73 atoms): 233 to 244 s each on 16 vCPUs (AMD EPYC, Intel Xeon).", "RPBE single point in our DFT code, with a search for lower electronic states, 2 runs (73 atoms): 201 to 657 s each on 16 vCPUs (AMD EPYC, Intel Xeon).", "rev-vdW-DF2 single points on 2 structures in our DFT code, with a search for lower electronic states (73 atoms): 535 s on 16 vCPUs (Intel Xeon).", "RPBE single points on 2 structures in our DFT code, with a search for lower electronic states (73 atoms): 770 s on 16 vCPUs (Intel Xeon).", "r²SCAN+rVV10 force constants by finite differences in our DFT code, 3 runs (73 atoms): 3,311 to 10,563 s each on 16 vCPUs (AMD EPYC, Intel Xeon)."]}